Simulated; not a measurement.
{"formula": "V4CuAuC2", "space_group": "P-6m2", "property": "Bader charges", "method": {"name": "r²SCAN, with Bader's analysis of the density", "program": "our DFT code", "known_error": "In our tests on over 100 crystals, our DFT code's and VASP's mean charges of an element differed by 0.01 e in the median, and by about 0.3 e at most, in perchlorates, where our DFT code's match a calculation with all the electrons."}, "notes": ["Sites are numbered by element in the order of the structure's list, and are given only where an element's atoms differ by 0.05 e or more.", "A Bader charge is not an oxidation state: in a salt it's usually smaller, and in an alloy it also counts how the atoms share the space.", "Our own script averages the atoms' charges, and gives any maximum of the density on a bond between two like atoms of a non-metal or metalloid to those atoms.", "Electrons between the atoms, as in an electride, count as an atom's unless the density has a maximum there.", "The values leave out spin–orbit coupling."], "structure": {"cell": {"a": 2.902, "c": 12.998}, "sites": [["V", "2g", 0, 0, 0.3262], ["V", "2h", "1/3", "2/3", 0.1589], ["Cu", "1a", 0, 0, 0], ["Au", "1d", "1/3", "2/3", 0.5], ["C", "2i", "2/3", "1/3", 0.2426]], "relaxed_in": "r²SCAN", "starting_structure": "a calculated one from the Open Quantum Materials Database"}, "values": {"mean_charges_e": {"V": 1.28, "Cu": -0.66, "Au": -0.84, "C": -1.82}, "charges_of_unlike_sites_e": {"V1": 1.33, "V2": 1.24}, "mean_basin_volumes_Å3": {"V": 9.3, "Cu": 16.5, "Au": 20.3, "C": 10.4}}, "ground_state": {"method": "r²SCAN", "program": "our DFT code", "energy_above_hull_meV_per_atom": 95, "magnetic_order": "none"}, "run_times": {"this_property": ["Our DFT code, r²SCAN single point with Bader charges (8 atoms, 1,156 k-points): 53 s on 4 vCPUs (Intel Xeon)."]}}